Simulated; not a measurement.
{"material": "amorphous ZrO₂", "defect": "interstitial Pt", "method": "These results are calculated by density functional theory, in the hybrid HSE06 unless a key names another functional. The film is modelled by 6 periodic cells, with no surface, which were chosen from 12 for a low energy and a wide gap. First the learned potential PET-MAD-S 1.6 quenched them from the melt at about 70 K/ps, with springs to keep hot anions from pairing. r²SCAN then aged each by keeping whichever of over 100 local disturbances lowered it, and r²SCAN+rVV10 relaxed it to zero stress. Plain r²SCAN then relaxed its atoms once more. Each site is a random hollow of a cell. The film only relaxes about the defect, and isn't melted or annealed with it, so an impurity that was there during growth may be bonded otherwise. The search can move the defect by a bond or more, and to another place at each charge. Our plane-wave PAW DFT code relaxed each charge at fixed volume and spin, first in r²SCAN (500 eV) from distorted starts and from the neighbouring charges' structures, and then in HSE06 (450 eV) from the best of those, at Γ. Spin–orbit coupling and zero-point motion are left out. Charged cells have Kumagai and Oba's correction, and vertical levels that of Gake et al., both in our own code, with the film's dielectric constants from perturbation theory in r²SCAN, at Γ in one to three of its cells.", "known_error": "In our tests, mostly on vacancies, H and main-group guests in oxides and nitrides, a site's thermodynamic level in HSE06 moved by 0.05 eV in VASP at the same structures (root mean square), by 0.2 in a cell four times as large, and by 0.2 with 60% more starts, which moved a mean of six sites by 0.1. Most hardly moved, and a few by 1 eV or more. Those starts moved HSE06's vertical levels by 0.4 eV, and formation energies in both HSE06 and r²SCAN by 0.2, apart from two sites in Si₃N₄. Where we compared them, HSE06's gaps of such cells lay from about 1.5 eV under measured ones (SiO₂ and AlN) to about 1 over (Nb₂O₅), so whether a level near an edge is in a real film's gap isn't settled.", "check_against_measurements": "In HSE06, eleven vertical levels in amorphous oxides were 0.9 eV from measured absorption, photoemission and detrapping energies (root mean square), which misses our bar of 0.6, though an absorption also has the attraction that these leave out. The error in a change was 1.2 eV, against 2.1 for predicting none. HSE06's thermodynamic levels in two silicate glasses failed against redox potentials in melts: under 80% of pairs were in order, and changes were worse than predicting none. A melt compensates each charge and these cells don't, and the errors follow the defect's charge, by about 1 eV for each unit.", "definitions": "A level is the Fermi level at which two relaxed charges are equal in energy, whatever barrier lies between them. A vertical level keeps the atoms of its first charge, and has no attraction between electron and hole. Each method's edges are its own highest filled and lowest empty levels of the same cell with nothing added. They can be tail states, and they and the film's own traps can lie on the miscoordinated atoms that a fast quench leaves. U is the level at which a charge gains an electron less that at which it loses one. It is given only at sites where every carrier is on or beside the defect, and the spin on the Pt changes in both steps with no bond between anions made or broken, so its mean needn't be the difference of the mean levels. A carrier counts as spread if under about half of it lies in a sphere of 15 atoms' volume. So small a cell can't hold a shallow, hydrogen-like state. A state with no unpaired electron is spin-restricted. Each method has its own state of each charge, which is the lowest that it found, except that one with a spread carrier has to be 0.7 eV lower to count, and one with a carrier trapped elsewhere 0.5 eV. Charges that weren't tried can be lower, as the film itself can trap further carriers. A bond is any contact within 0.45 Å of the covalent radii's sum that no third atom bridges at over 80°. Formation energies have the Fermi level at the method's own valence edge, and exchange atoms with fcc Pt. They leave out what the glass itself gained, where undoing the defect shows a gain. If the Pt held all the change, its formal valence would be the charge. An atom's spin or share is that in its Voronoi cell.", "charges_tried": ["+4", "+3", "+2", "+1", "0", "−1"], "site": "2 of 6", "place_angstrom": [8.44, 7.8, 9.61], "the_host_cells_atoms_by_number_of_bonds_in_r2scan": {"O": {"2": 3, "3": 43, "4": 26}, "Zr": {"5": 1, "6": 15, "7": 16, "8": 4}}, "structure_before_relaxing_made_from_the_r2scan_host": {"lattice_angstrom": [[10.861, 0.151, -0.11], [0.15, 10.76, 0.045], [-0.113, 0.045, 11.464]], "positions_angstrom": {"O1": [0.73, 4.31, 7.29], "O2": [6.19, 6.11, 2.67], "O3": [8.78, 1.59, 7.95], "O4": [4.35, 8.71, 2.46], "O5": [4.2, 3.57, 3.59], "O6": [9.13, 3.8, 9.23], "O7": [7.6, 9.47, 9.8], "O8": [1.07, 7.69, 3.89], "O9": [5.86, 8.81, 6.15], "O10": [7.68, 1.45, 10.52], "O11": [7.83, 4.8, 4.19], "O12": [6.76, 4.52, 10.33], "O13": [4.13, 9.44, 11.27], "O14": [4.54, 1.29, 11.32], "O15": [1.92, 7.58, 10.97], "O16": [0.41, 2.26, 9.18], "O17": [2.06, 2.89, 0.31], "O18": [6.11, 3.83, 1.19], "O19": [1.89, 5.22, 5.14], "O20": [6.24, 3.5, 5.52], "O21": [0.19, 0.56, 0.43], "O22": [4.6, 7.07, 7.99], "O23": [7.41, 7.14, 4.8], "O24": [0.77, 10.2, 3.79], "O25": [3.66, 10.44, 4.67], "O26": [0.07, 10.2, 6.84], "O27": [3.08, 10.4, 7.68], "O28": [3.69, 4.33, 6.91], "O29": [3.76, 1.9, 5.94], "O30": [10.2, -0.07, 9.42], "O31": [2.92, 2.02, 8.66], "O32": [1.68, 2.32, 4.25], "O33": [6.6, 6.89, 9.81], "O34": [0.8, 1.76, 6.66], "O35": [5.22, 6.02, 5.3], "O36": [10.17, 5.62, 4.28], "O37": [10.24, 1.79, 2.98], "O38": [8.07, 9.63, 7.39], "O39": [2.84, 6.3, 2.16], "O40": [9.06, 10.29, 1.9], "O41": [8.75, 6.04, 10.92], "O42": [6.71, 9.46, 3.83], "O43": [2.85, 5.44, 9.22], "O44": [2.15, 10.86, 10.16], "O45": [7.63, 2.49, 3.04], "O46": [9.8, 7.99, 6.16], "O47": [0.65, 5.04, 10.47], "O48": [8.58, 4.92, 1.79], "O49": [0.96, 8.74, 9.03], "O50": [7.55, 6.92, 7.42], "O51": [1.6, 6.89, 7.17], "O52": [6.26, 4.65, 7.89], "O53": [5.37, 1.07, 2.92], "O54": [9.03, 4.99, 6.86], "O55": [10.57, 6.73, 1.85], "O56": [10.1, 6.87, 8.51], "O57": [10.09, 3.06, 0.39], "O58": [6.09, 0.96, 6.67], "O59": [9.24, 8.35, 3.64], "O60": [0.41, 4.04, 2.4], "O61": [6.71, 10.44, 1.16], "O62": [7.72, 7.58, 1.28], "O63": [10.16, 8.82, 0.2], "O64": [8.83, 10.87, 4.72], "O65": [4.8, 6.33, 11.43], "O66": [9.67, 2.81, 5.3], "O67": [4.3, 3.73, 10.22], "O68": [3.55, 7.81, 4.91], "O69": [1.77, 8.99, 1.58], "O70": [2.76, 0.76, 2.15], "O71": [5.67, 1.89, 8.96], "O72": [5.43, 10.08, 8.53], "Zr73": [6.92, 5.76, 0.53], "Zr74": [5.48, 7.71, 4.08], "Zr75": [2.1, 3.29, 6.04], "Zr76": [3.45, 6.35, 6.39], "Zr77": [9.7, 1.86, 10.3], "Zr78": [2.2, 3.52, 9.95], "Zr79": [5.98, 2.73, 10.94], "Zr80": [10.01, 8.99, 7.95], "Zr81": [4.66, 10.47, 6.44], "Zr82": [8.51, 6.56, 3.11], "Zr83": [-0.11, 6.03, 6.3], "Zr84": [7.44, 0.43, 2.96], "Zr85": [0.94, 1.93, 1.68], "Zr86": [8.24, 5.58, 8.99], "Zr87": [4.92, 5.52, 9.45], "Zr88": [8.14, 9.26, 0.3], "Zr89": [8.09, 9.03, 5.37], "Zr90": [9.41, 3.56, 3.41], "Zr91": [4.7, 10.61, 1.38], "Zr92": [6.38, 8.25, 8.31], "Zr93": [7.22, 0.53, 8.55], "Zr94": [1.25, 6.65, 9.27], "Zr95": [5.25, 2.88, 7.09], "Zr96": [7.05, 5.39, 6.02], "Zr97": [2.51, 9.1, 3.61], "Zr98": [10.63, 8.91, 2.32], "Zr99": [10.33, 5.08, 0.46], "Zr100": [10.6, 0.93, 4.9], "Zr101": [3.9, 0.38, 9.58], "Zr102": [9.94, 3.18, 7.4], "Zr103": [0.9, 9.53, 11.03], "Zr104": [3.56, 7.54, 0.77], "Zr105": [1.12, 0.43, 8.23], "Zr106": [6.09, 3.96, 3.24], "Zr107": [1.28, 5.77, 3.23], "Zr108": [3.61, 1.68, 3.81], "Pt109": [8.44, 7.8, 9.61]}}, "gap_in_hse06_ev": 5.35, "gap_in_r2scan_ev": 4.2, "levels": [{"charges": "+4/+3", "above_valence_edge_in_hse06_ev": 2.11, "below_conduction_edge_in_hse06_ev": 3.24, "above_valence_edge_in_r2scan_ev": 1.5}, {"charges": "+3/+2", "above_valence_edge_in_hse06_ev": 0.69, "below_conduction_edge_in_hse06_ev": 4.66, "above_valence_edge_in_r2scan_ev": 0.12}, {"charges": "+2/+1", "above_valence_edge_in_hse06_ev": 3.5, "below_conduction_edge_in_hse06_ev": 1.85, "above_valence_edge_in_r2scan_ev": 2.51}, {"charges": "+1/0", "above_valence_edge_in_hse06_ev": 2.27, "below_conduction_edge_in_hse06_ev": 3.08, "above_valence_edge_in_r2scan_ev": 1.53}, {"charges": "0/−1", "above_valence_edge_in_hse06_ev": 4.65, "below_conduction_edge_in_hse06_ev": 0.7, "above_valence_edge_in_r2scan_ev": 3.77}, {"charges": "+4/+2", "above_valence_edge_in_hse06_ev": 1.4, "below_conduction_edge_in_hse06_ev": 3.95, "above_valence_edge_in_r2scan_ev": 0.81}, {"charges": "+2/0", "above_valence_edge_in_hse06_ev": 2.88, "below_conduction_edge_in_hse06_ev": 2.47, "above_valence_edge_in_r2scan_ev": 2.02}], "vertical_levels": [{"from_charge": "+4", "to_charge": "+3", "above_valence_edge_in_hse06_ev": 4.26, "below_conduction_edge_in_hse06_ev": 1.09}, {"from_charge": "+3", "to_charge": "+4", "above_valence_edge_in_hse06_ev": -0.32, "below_conduction_edge_in_hse06_ev": 5.67, "notes_on_hse06": ["Here it lies within the valence band."]}, {"from_charge": "+3", "to_charge": "+2", "above_valence_edge_in_hse06_ev": 2.31, "below_conduction_edge_in_hse06_ev": 3.04}, {"from_charge": "+2", "to_charge": "+3", "above_valence_edge_in_hse06_ev": -0.21, "below_conduction_edge_in_hse06_ev": 5.56, "notes_on_hse06": ["Here it lies within the valence band."]}, {"from_charge": "+2", "to_charge": "+1", "above_valence_edge_in_hse06_ev": 5.06, "below_conduction_edge_in_hse06_ev": 0.29}, {"from_charge": "+1", "to_charge": "+2", "above_valence_edge_in_hse06_ev": 0.83, "below_conduction_edge_in_hse06_ev": 4.52}, {"from_charge": "+1", "to_charge": "0", "above_valence_edge_in_hse06_ev": 3.4, "below_conduction_edge_in_hse06_ev": 1.95}, {"from_charge": "0", "to_charge": "+1", "above_valence_edge_in_hse06_ev": 1.2, "below_conduction_edge_in_hse06_ev": 4.15}, {"from_charge": "−1", "to_charge": "0", "above_valence_edge_in_hse06_ev": 3.22, "below_conduction_edge_in_hse06_ev": 2.13}], "u_by_charge_in_hse06_ev": {"+3": -1.42, "+2": 2.81, "+1": -1.23, "0": 2.38}, "states_in_hse06": [{"charge": "+4", "unpaired_electrons": 0, "carriers": "on or beside the defect", "lowest_of_the_charges_tried_at_fermi_levels": "below 1.40 eV", "formation_energy_in_r2scan_ev": -3.0, "correction_included_in_hse06_ev": 2.25, "bonds_of_the_added_Pt": "O at 1.97, O at 1.99, O at 1.99, O at 2.00, O at 2.03, O at 2.04 Å", "unpaired_electrons_tried_in_either_method": [0, 2, 4], "starts": {"HSE06": 2, "r²SCAN": 23}, "largest_force_ev_per_angstrom": 0.015, "relaxed_positions_of_atoms_that_moved_over_0.15_angstrom": {"O1": [0.63, 4.35, 7.02], "O3": [9.14, 1.18, 7.79], "O6": [9.02, 3.45, 9.14], "O7": [8.51, 8.78, 9.63], "O10": [8.08, 0.82, 10.39], "O13": [4.39, 9.49, 11.36], "O15": [2.37, 7.87, 10.55], "O16": [0.66, 2.42, 9.17], "O17": [1.83, 3.08, 0.42], "O19": [2.11, 5.29, 4.99], "O24": [0.79, 10.26, 3.59], "O25": [3.47, 10.52, 4.66], "O26": [0.57, 10.28, 6.79], "O27": [3.51, 10.29, 7.82], "O30": [10.8, 0.12, 9.29], "O31": [3.25, 1.93, 8.71], "O32": [1.6, 2.24, 4.12], "O34": [0.93, 1.88, 6.62], "O36": [10.13, 5.71, 4.43], "O39": [2.74, 6.38, 2.07], "O43": [2.74, 5.15, 9.46], "O44": [2.43, 10.76, 10.12], "O46": [9.83, 8.18, 6.4], "O47": [0.42, 5.92, 10.89], "O49": [0.28, 8.41, 9.32], "O53": [5.38, 1.01, 3.08], "O54": [8.89, 4.77, 6.88], "O55": [10.45, 6.76, 1.96], "O56": [10.08, 6.25, 8.6], "O58": [5.94, 0.94, 6.79], "O60": [0.3, 4.05, 2.52], "O61": [6.79, 10.79, 1.14], "O62": [7.66, 7.77, 1.04], "O67": [4.43, 3.71, 10.37], "O71": [5.91, 1.99, 9.08], "O72": [6.11, 9.96, 9.21], "Zr73": [6.89, 5.91, 0.55], "Zr75": [2.11, 3.44, 5.88], "Zr77": [9.89, 1.8, 10.26], "Zr78": [2.46, 3.25, 10.11], "Zr79": [6.0, 2.75, 11.1], "Zr80": [10.0, 9.7, 7.84], "Zr81": [4.65, 10.42, 6.25], "Zr83": [-0.36, 6.12, 6.49], "Zr86": [8.09, 5.28, 8.94], "Zr88": [8.14, 9.54, 0.19], "Zr93": [7.27, 0.67, 8.4], "Zr94": [1.47, 6.63, 9.23], "Zr95": [5.1, 2.87, 7.17], "Zr99": [10.29, 4.95, 0.66], "Zr100": [10.77, 0.95, 4.84], "Zr101": [4.23, 0.17, 9.72], "Zr103": [1.08, 9.61, 11.0], "Zr105": [1.55, 0.66, 8.18], "Pt109": [9.87, 7.43, 10.19]}}, {"charge": "+3", "unpaired_electrons": 1, "carriers": "on or beside the defect", "formation_energy_in_r2scan_ev": -1.5, "correction_included_in_hse06_ev": 1.54, "bonds_of_the_added_Pt": "O at 1.96, O at 1.98, O at 1.99, O at 2.04, O at 2.27 Å", "atoms_with_most_spin": [{"atom": "Pt109", "spin": 0.49}, {"atom": "O7", "spin": 0.3, "from_the_added_atom_angstrom": 2.3, "bonds": "Zr at 2.11, Pt at 2.27, Zr at 2.44, Zr at 2.64 Å"}], "other_minima": [{"uncorrected_energy_over_this_in_hse06_ev": 0.62, "unpaired_electrons": 1}], "unpaired_electrons_tried_in_either_method": [1, 3], "starts": {"HSE06": 3, "r²SCAN": 19}, "largest_force_ev_per_angstrom": 0.02, "relaxed_positions_of_atoms_that_moved_over_0.15_angstrom": {"O1": [0.61, 4.36, 7.09], "O3": [9.02, 1.22, 7.88], "O6": [8.97, 3.55, 9.12], "O7": [8.4, 9.34, 9.75], "O10": [7.74, 1.32, 10.44], "O13": [4.3, 9.46, 11.36], "O15": [2.14, 7.71, 10.69], "O16": [0.5, 2.43, 9.19], "O17": [2.04, 2.83, 0.49], "O19": [2.0, 5.29, 5.03], "O24": [0.77, 10.24, 3.64], "O26": [0.44, 10.34, 6.82], "O27": [3.4, 10.43, 7.78], "O30": [10.66, 0.14, 9.35], "O31": [3.01, 1.97, 8.87], "O32": [1.6, 2.24, 4.15], "O34": [0.88, 1.91, 6.64], "O38": [7.91, 9.69, 7.31], "O39": [2.74, 6.31, 2.04], "O44": [2.34, 10.59, 10.08], "O46": [9.8, 8.16, 6.41], "O47": [0.75, 5.04, 10.64], "O49": [0.24, 8.42, 9.25], "O54": [8.89, 4.85, 6.84], "O56": [10.03, 6.31, 8.61], "O61": [6.77, 10.61, 1.21], "O67": [4.34, 3.74, 10.37], "O72": [5.84, 9.99, 9.0], "Zr75": [2.06, 3.42, 5.89], "Zr78": [2.29, 3.46, 10.16], "Zr80": [9.91, 9.72, 7.87], "Zr83": [-0.3, 6.14, 6.4], "Zr86": [8.07, 5.37, 8.9], "Zr92": [6.31, 8.14, 8.17], "Zr93": [7.17, 0.64, 8.45], "Zr94": [1.31, 6.51, 9.27], "Zr99": [10.36, 4.97, 0.56], "Zr101": [4.09, 0.24, 9.72], "Zr105": [1.42, 0.71, 8.26], "Pt109": [9.72, 7.54, 10.11]}}, {"charge": "+2", "unpaired_electrons": 0, "carriers": "on or beside the defect", "lowest_of_the_charges_tried_at_fermi_levels": "above 1.40 eV and below 2.88 eV", "formation_energy_in_r2scan_ev": -1.38, "correction_included_in_hse06_ev": 0.91, "bonds_of_the_added_Pt": "O at 1.98, O at 1.98, O at 2.01, O at 2.03 Å", "unpaired_electrons_tried_in_either_method": [0, 2], "starts": {"HSE06": 2, "r²SCAN": 16}, "largest_force_ev_per_angstrom": 0.029, "relaxed_positions_of_atoms_that_moved_over_0.15_angstrom": {"O1": [0.62, 4.34, 7.07], "O3": [8.97, 1.23, 7.87], "O6": [8.99, 3.57, 9.11], "O13": [4.34, 9.46, 11.29], "O15": [2.14, 7.73, 10.67], "O16": [0.48, 2.44, 9.2], "O17": [2.1, 2.79, 0.51], "O19": [2.03, 5.29, 5.02], "O24": [0.77, 10.26, 3.63], "O26": [0.41, 10.34, 6.76], "O30": [10.57, 0.12, 9.36], "O31": [2.98, 1.98, 8.86], "O32": [1.62, 2.21, 4.15], "O34": [0.86, 1.91, 6.62], "O39": [2.71, 6.28, 1.99], "O44": [2.28, 10.65, 10.11], "O46": [9.8, 8.15, 6.38], "O47": [0.82, 4.99, 10.65], "O49": [0.24, 8.41, 9.21], "O54": [8.9, 4.85, 6.83], "O56": [10.08, 6.25, 8.58], "O61": [6.76, 10.62, 1.2], "O70": [2.8, 0.6, 2.22], "Zr75": [2.09, 3.42, 5.89], "Zr78": [2.31, 3.46, 10.17], "Zr80": [9.95, 9.7, 7.8], "Zr83": [-0.29, 6.12, 6.41], "Zr86": [8.1, 5.37, 8.91], "Zr94": [1.31, 6.49, 9.27], "Zr101": [4.03, 0.25, 9.68], "Zr105": [1.38, 0.73, 8.26], "Pt109": [9.79, 7.48, 10.11]}}, {"charge": "+1", "unpaired_electrons": 1, "carriers": "on or beside the defect", "formation_energy_in_r2scan_ev": 1.13, "correction_included_in_hse06_ev": 0.38, "bonds_of_the_added_Pt": "O at 1.98, O at 2.04, O at 2.12, Zr at 2.81 Å", "atoms_with_most_spin": [{"atom": "Pt109", "spin": 0.56}, {"atom": "O41", "spin": 0.15, "from_the_added_atom_angstrom": 2.1, "bonds": "Zr at 2.06, Zr at 2.12, Pt at 2.12, Zr at 2.28 Å"}, {"atom": "O49", "spin": 0.12, "from_the_added_atom_angstrom": 2.8, "bonds": "Zr at 2.04, Zr at 2.13, Zr at 2.20, Zr at 2.64 Å"}], "unpaired_electrons_tried_in_either_method": [1, 3], "starts": {"HSE06": 1, "r²SCAN": 15}, "largest_force_ev_per_angstrom": 0.034, "relaxed_positions_of_atoms_that_moved_over_0.15_angstrom": {"O7": [7.43, 9.57, 9.9], "O63": [10.06, 8.95, 0.29], "Zr80": [10.15, 9.03, 7.81], "Zr86": [8.14, 5.46, 8.91], "Zr88": [8.01, 9.37, 0.39], "Pt109": [9.77, 7.71, 10.26]}}, {"charge": "0", "unpaired_electrons": 0, "carriers": "on or beside the defect", "lowest_of_the_charges_tried_at_fermi_levels": "above 2.88 eV and below 4.65 eV", "formation_energy_in_r2scan_ev": 2.66, "bonds_of_the_added_Pt": "O at 1.98, O at 2.04, O at 2.32, Zr at 2.71 Å", "unpaired_electrons_tried_in_either_method": [0, 2], "starts": {"HSE06": 1, "r²SCAN": 16}, "largest_force_ev_per_angstrom": 0.03, "relaxed_positions_of_atoms_that_moved_over_0.15_angstrom": {"O7": [7.4, 9.58, 9.92], "O15": [2.05, 7.68, 10.87], "O41": [8.66, 5.82, 10.94], "O49": [1.16, 8.82, 8.81], "O63": [10.04, 8.94, 0.32], "Zr86": [8.12, 5.46, 8.95], "Zr88": [8.0, 9.34, 0.4], "Pt109": [9.79, 7.73, 10.26]}}, {"charge": "−1", "unpaired_electrons": 1, "carriers": "on or beside the defect", "lowest_of_the_charges_tried_at_fermi_levels": "above 4.65 eV", "formation_energy_in_r2scan_ev": 6.43, "correction_included_in_hse06_ev": -0.25, "bonds_of_the_added_Pt": "O at 2.12, O at 2.26, O at 2.30, Zr at 2.65 Å", "atoms_with_most_spin": [{"atom": "Pt109", "spin": 0.3}, {"atom": "Zr86", "spin": 0.12, "from_the_added_atom_angstrom": 2.9, "bonds": "O at 2.00, O at 2.10, O at 2.17, O at 2.23, O at 2.27, O at 2.35, O at 2.35, O at 2.59 Å"}, {"atom": "O56", "spin": 0.11, "from_the_added_atom_angstrom": 2.3, "bonds": "Zr at 2.06, Zr at 2.19, Zr at 2.26, Pt at 2.30, Zr at 2.59 Å"}], "unpaired_electrons_tried_in_either_method": [1], "starts": {"HSE06": 1, "r²SCAN": 13}, "largest_force_ev_per_angstrom": 0.029, "relaxed_positions_of_atoms_that_moved_over_0.15_angstrom": {"O7": [7.3, 9.69, 9.95], "O41": [8.62, 5.79, 10.99], "O49": [1.11, 8.8, 8.85], "O56": [10.31, 6.73, 8.25], "O63": [10.13, 8.91, 0.34], "Pt109": [9.5, 7.7, 10.18]}}]}